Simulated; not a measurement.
{"formula": "Cs2Ni3S4", "space_group": "Fmmm", "property": "lattice thermal conductivity", "of": {"temperature_K": 300}, "method": {"name": "the phonons' Boltzmann equation with three-phonon, four-phonon and isotope scattering, and wave-like tunnelling between branches, on forces from r²SCAN", "program": "The DFT code, phono3py 4.13 and FourPhonon 1.3, with our own scripts for the force constants", "known_error": "In our test of r²SCAN near 300 K on 44 crystals that are bonded in three dimensions, it lay typically 13% above single crystals' measured values and 50% above polycrystals', and one in ten was off by a factor of 2."}, "notes": ["The crystal is taken as perfectly ordered, and any mixing of its elements on one kind of site, as in a solid solution, would usually lower the conductivity, and greatly if their masses differ widely.", "The conductivity is a mean over directions, for the perfect lattice as it is at 0 K, whether or not that survives to this temperature.", "The force constants were fitted to the forces in 132 randomly displaced supercells, with Born charges found by perturbation theory with r²SCAN.", "The strongest bonds set the cubic forces' share, which says little of a loosely held atom.", "The carriers' medians are weighted by the heat that each mode carries, and that of the free path needn't be the product of the other two. These medians follow whichever modes still carry the heat, so more scattering can raise them.", "The carriers' speed along a direction is only its part that way, and the figures that name no direction are of the mean.", "Branches are counted from the lowest at each wavevector.", "The phonons' mesh has 1,100 wavevectors, and a listed mode's share of the heat is that of all its equivalent wavevectors together. The modes nearest Γ also stand for the longer waves that the mesh misses, so their shares, and those of the lowest frequencies, depend on the mesh.", "Tunnelling between branches is in the conductivity, and is left out of the shares of the heat and of the medians.", "An element's sites are numbered in the order in which the structure lists them.", "Wavevectors q are in the reciprocal axes of the conventional cell.", "The remaining notes are on the crystal's structure and ground state.", "The gap in r²SCAN is typically 20 to 30% too narrow, by our tests."], "caution": "Some of these results are doubtful; see the notes after them.", "structure": {"cell": {"a": 5.916, "b": 10.046, "c": 14.872}, "sites": [["Cs", "8i", 0, 0, 0.337], ["Ni", "4a", 0, 0, 0], ["Ni", "8e", 0.25, 0.25, 0], ["S", "16m", 0, 0.1676, 0.0953]], "relaxed_in": "r²SCAN", "starting_structure": "a calculated one from the Materials Project"}, "values": {"conductivity_W_per_m_K": 2.9, "conductivity_by_axis_W_per_m_K": {"a": 4.3, "b": 3.8, "c": 0.4}, "isotopically_pure_conductivity_W_per_m_K": 3.0, "conductivity_in_100_nm_grains_W_per_m_K": 2.4, "conductivity_by_axis_within_one_100_nm_grain_W_per_m_K": {"a": 3.6, "b": 3.2, "c": 0.35}, "frequency_below_which_heat_is_carried_in_100_nm_grains_cm-1": {"50%": 101, "90%": 182}, "percent_of_heat_by_the_lowest_three_branches_in_100_nm_grains": 38, "lattice_thermal_diffusivity_mm2_per_s": 1.9, "isochoric_heat_capacity_MJ_per_m3_K": 1.53, "heat_carriers": {"median_free_path_nm": 11, "median_speed_km_per_s": 2.0, "median_lifetime_ps": 6.1, "percent_of_heat_capacity_that_carries_half_the_heat": 6.0}, "heat_carriers_along_the_best_direction": {"median_speed_km_per_s": 1.7, "median_lifetime_ps": 5.8, "percent_of_heat_capacity_that_carries_half_the_heat": 3.6}, "heat_carriers_along_the_worst_direction": {"median_speed_km_per_s": 0.75, "median_lifetime_ps": 8.4, "percent_of_heat_capacity_that_carries_half_the_heat": 0.89}, "frequency_below_which_heat_is_carried_cm-1": {"50%": 70, "90%": 175}, "percent_of_heat_by_frequency_cm-1": {"0 to 25": 12, "25 to 50": 29, "50 to 75": 11, "75 to 100": 3, "100 to 125": 10, "125 to 150": 11, "150 to 175": 15, "175 to 200": 3, "200 to 225": 4, "over 225": 4}, "percent_of_heat_by_branch": {"1": 12, "2": 13, "3": 18, "4": 3, "5": 2, "6": 3, "7 to 27": 49}, "modes_that_carry_the_most_heat": [{"branch": 3, "at": "q = (1/11, 0, 0)", "equivalent_wavevectors": 2, "frequency_cm-1": 22, "speed_km_per_s": 4.1, "lifetime_ps": 48, "percent_of_heat": 1.9}, {"branch": 3, "at": "q = (1/11, 1/5, 1/5)", "equivalent_wavevectors": 8, "frequency_cm-1": 34, "speed_km_per_s": 3.5, "lifetime_ps": 15, "percent_of_heat": 1.5}, {"branch": 3, "at": "q = (0, 1/5, 0)", "equivalent_wavevectors": 2, "frequency_cm-1": 27, "speed_km_per_s": 4.0, "lifetime_ps": 27, "percent_of_heat": 1.3}, {"branch": 3, "at": "q = (0, 1/5, 1/5)", "equivalent_wavevectors": 4, "frequency_cm-1": 27, "speed_km_per_s": 3.8, "lifetime_ps": 18, "percent_of_heat": 1.3}, {"branch": 3, "at": "q = (1/11, 0, 1/5)", "equivalent_wavevectors": 4, "frequency_cm-1": 24, "speed_km_per_s": 3.8, "lifetime_ps": 22, "percent_of_heat": 1.2}, {"branch": 3, "at": "q = (1/11, 1/5, 0)", "equivalent_wavevectors": 4, "frequency_cm-1": 34, "speed_km_per_s": 3.7, "lifetime_ps": 18, "percent_of_heat": 1.2}, {"branch": 3, "at": "q = (2/11, 0, 1/5)", "equivalent_wavevectors": 4, "frequency_cm-1": 43, "speed_km_per_s": 3.5, "lifetime_ps": 18, "percent_of_heat": 0.7}, {"branch": 3, "at": "q = (1/11, 1/5, 2/5)", "equivalent_wavevectors": 8, "frequency_cm-1": 35, "speed_km_per_s": 3.1, "lifetime_ps": 11, "percent_of_heat": 0.7}], "heat_capacity_weighted_anharmonic_linewidth_percent_of_frequency": 1.3, "cubic_forces_at_classical_thermal_displacements_percent_of_harmonic": 20, "four_phonon_percent_of_heat_carrying_phonons_scattering": 10, "tunnelling_percent_of_conductivity": 3}, "ground_state": {"method": "r²SCAN", "program": "dft", "energy_above_hull_meV_per_atom": 0, "magnetic_order": "none"}, "notes_on_the_results": {"notes": ["The conductivity would be 13% higher without four-phonon scattering, and 9% lower in the relaxation-time approximation.", "Our own correction for the longest sound waves, which phono3py's mesh samples poorly, gives 5% of the conductivity.", "The grains' walls are taken to scatter every phonon. The conductivity in grains includes 0.08 W/(m K) of tunnelling, which was calculated again with the walls' scattering added to the modes' widths. The values by axis within one grain include tunnelling.", "By the fitted force constants, the lowest optical mode at Γ is 57 cm⁻¹, moving the atoms mostly along b, with 99% of its kinetic energy on Cs; and the lowest mode of the waves that double the cell, at the zone-boundary point q = (0, 0, 1), is 3 cm⁻¹, moving the atoms mostly along b, with 50% of its kinetic energy on Cs, 29% on Ni (19% on Ni2) and 21% on S. Under 40 cm⁻¹ the fit can be off by tens of cm⁻¹, and can hide a weak instability. A mode can be low because its atoms are heavy, so these shares needn't show which atom is held most loosely.", "In its harmonic spectrum, by frozen waves, a mode at Γ or on the zone's boundary is too soft, beside the calculation's noise, to be sure of its frequency or that it's real."]}, "run_times": {"this_property": ["Drawing of randomly displaced supercells: 1 s on 4 vCPUs (Intel Xeon).", "r²SCAN single point, 66 runs: from 7 s to 15 s (both of those: 45 atoms, 2×2×2 k-mesh) on 16 vCPUs (AMD EPYC), summing to 11 min.", "r²SCAN single point, 70 runs: from 14 s (27 atoms, 2×2×2 k-mesh) to 41 s (36 atoms, 2×2×2 k-mesh) on 4 vCPUs (AMD EPYC), summing to 29 min.", "r²SCAN DFPT permittivity and Born charges with their ground state (9 atoms, 108 k-points, further k-points of its own for the field's response): 11 s on 16 vCPUs (AMD EPYC).", "phono3py and FourPhonon, phonon Boltzmann transport with three-phonon scattering and randomly sampled four-phonon processes, after a fit of force constants to given forces (9 atoms, 1,100 three-phonon q-points): 5.0 min on 16 vCPUs (AMD EPYC).", "Together these used 6.3 vCPU-hours."]}}